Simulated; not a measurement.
{"formula": "MgPd6Cu5", "space_group": "Immm", "property": "optical response and colour of a metal", "method": {"name": "r²SCAN", "program": "dft", "known_error": "In our tests on 21 metals, its reflectance near 633 nm missed the measured one by 4 percentage points in the median, but by 19 to 28 in copper, TiN and AuAl₂, and in an earlier test by 38 in VN."}, "notes": ["The spectrum is that of independent particles, without local fields or spin–orbit coupling. The free electrons' damping isn't calculated, but taken as 0.1 eV. The transitions between bands are smeared by 0.1 eV, and their lifetimes, which would smooth peaks and dips, are left out.", "A reflectance is a flat surface's at normal incidence, and the colour is that of its mirror reflection in daylight. They and ε are means over polarisations. The film is free-standing and has that mean ε, and the sunlight is AM1.5G. The sphere is far smaller than the wavelength, and a value for a range is a mean over photon energy.", "r²SCAN puts the filled d bands of Cu too high, so any transitions from them begin too low, in a true metal by some tenths of an eV.", "The lowest plasmon is taken as the first energy at which ε₁ rises through zero with an ε₂ under 2, or under 5 if that zero is sharp."], "structure": {"cell": {"a": 4.243, "b": 6.016, "c": 12.719}, "sites": [["Mg", "2a", 0, 0, 0], ["Pd", "4h", 0, 0.2421, 0.5], ["Pd", "8l", 0, 0.254, 0.1692], ["Cu", "2d", 0.5, 0, 0.5], ["Cu", "4i", 0, 0, 0.3327], ["Cu", "4j", 0.5, 0, 0.1645]], "relaxed_in": "r²SCAN", "starting_structure": "a calculated one from the Alexandria database"}, "values": {"unscreened_plasma_energy_of_free_electrons_eV": 5.45, "least_unscreened_plasma_energy_over_polarisations_eV": 5.34, "polarisation_of_plasmon_and_onset": "none, as they are those of the mean ε", "lowest_plasmon_eV": null, "interband_onset_eV": null, "reflectance_percent": {"450 nm": 56, "550 nm": 62, "633 nm": 64, "650 nm": 64}, "permittivity_at_633_nm": {"ε1": -8.9, "ε2": 21}, "interband_ε2": {"0.5 eV": 19, "0.75 eV": 20, "1 eV": 19, "1.25 eV": 29, "1.5 eV": 30, "2 eV": 20, "3 eV": 9.5, "5 eV": 5.8}, "plasmonic_quality_−ε1/ε2_at_633_nm": 0.43, "colour_CIELAB": {"L*": 83, "a*": 0, "b*": 5, "C*": 5}, "sunlight_absorbed_by_an_opaque_piece_percent": 37, "daylight_through_a_10_nm_film_percent": 25, "width_of_hyperbolic_range_eV": 0.0, "absorption_of_a_small_sphere_in_water_um2_per_um3": {"400 to 700 nm": 19, "700 to 1350 nm": 5.1}, "mean_interband_ε2_from_800_to_2500_nm": 23}, "ground_state": {"method": "r²SCAN", "program": "dft", "energy_above_hull_meV_per_atom": 0, "magnetic_order": "none"}, "notes_on_the_results": {"notes": ["The free electrons' plasma energy is 5.45 eV (5.6 along a, 5.4 along b and 5.3 along c). The mean ε₁ first rises through zero at 1.11 eV, but with an ε₂ of 25 that is too damped to count as a plasmon. The mean ε has no plasmon up to 24 eV.", "Up to 8 eV, the mean ε₂ of the transitions between bands has a local peak of 31 at 1.4 eV. It is already over 1 at 0.3 eV, the lowest energy that is looked at, so no onset is given.", "The absorption of a small sphere of it in water has no strong, clear peak between 0.5 and 5 eV, but rises to 71 μm² per μm³ by 5 eV. The sphere's plasmon needs ε₁ near −3.5 and a small ε₂.", "From 1.08 eV to 1.14 eV, ε₁ is negative for one polarisation and positive for another. But to count as hyperbolic it has to be larger in size than ε₂ in both, and no such range is 0.05 eV wide. Within that stretch it comes nearest at 1.11 eV, where ε is −1.3 + 24i along a, 1.8 + 25i along b and −0.01 + 25i along c."]}, "run_times": {"this_property": ["r²SCAN single point with independent-particle optics (12 atoms, 432 k-points, 190 bands, k·p interpolation between the k-points): 7.0 min on 4 vCPUs (Intel Xeon)."]}}